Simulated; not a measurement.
{"formula": "SrPt2Sb2", "space_group": "C2/m", "property": "relaxed structure and formation energy", "method": {"name": "r²SCAN", "program": "our DFT code", "known_error": "On compounds other than oxides and halides in our tests, it missed measured formation enthalpies by 0.06 eV per atom and volumes by 1.6% on average. Its competing phases and elements may have used any of our builds. Put on one zero, their energies agreed within 0.13 meV per atom in nine of ten, but about one magnetic run in fifty ended in another state."}, "notes": ["A learned potential took the relaxation's first steps, and DFT finished it. No distortion of lower symmetry was looked for, except any that an order of spins or orbitals brings, so the crystal may be unstable against one.", "The values with spin–orbit coupling rest on a further run, with no atom moved. All the others leave it out. In our tests on six compounds, our DFT code and VASP differed by 0.01 eV per atom on average in the coupling's effect on the formation energy.", "The hull is built from a list of measured and predicted phases of these elements, in the same method. Most of those were relaxed by a learned potential and then loosely by DFT, which in a few left the potential's cell as it was.", "In our tests the cohesive energies of 22 transition metals missed by 0.4 eV per atom on average, and a compound carries its elements' errors in proportion.", "The states at the Fermi level are averaged over about 0.1 eV.", "The formation energy is relative to fcc Sr (ferromagnetic in r²SCAN, unlike the real metal; the moments lower that metal by about 8 meV per Sr atom), fcc Pt and rhombohedral Sb."], "structure": {"cell": {"a": 6.394, "b": 6.989, "c": 6.137, "beta": 118.74}, "sites": [["Sr", "2a", 0, 0, 0], ["Pt", "4h", 0, 0.2053, 0.5], ["Sb", "4i", 0.3997, 0, 0.7179]], "relaxed_in": "r²SCAN", "before_relaxation": {"source": "a calculated one from the Alexandria database", "space_group": "C2/m", "cell": {"a": 6.486, "b": 7.055, "c": 6.144, "beta": 118.88}, "sites": [["Sr", "2a", 0, 0, 0], ["Pt", "4h", 0, 0.2054, 0.5], ["Sb", "4i", 0.3988, 0, 0.7162]]}}, "values": {"formation_energy_eV_per_atom": -0.795, "energy_above_hull_meV_per_atom": 54, "cohesive_energy_eV_per_atom": 4.44, "band_gap_eV": 0.0, "states_at_fermi_level_per_eV_per_atom": 0.4, "unenhanced_sommerfeld_coefficient_mJ_per_K2_per_mol_of_atoms": 0.94, "density_g_per_cm3": 9.96, "volume_Å3_per_atom": 24.05, "magnetic_order": "none", "formation_energy_with_spin_orbit_eV_per_atom": -0.759, "band_gap_with_spin_orbit_eV": 0.0, "states_at_fermi_level_with_spin_orbit_per_eV_per_atom": 0.41, "dimensions_of_bonding": 3, "is_polar": false, "nearest_neighbours_Å": {"Pt–Sb": 2.66, "Sr–Sb": 3.37}, "neighbours": {"Sr": "10 Sb at 3.37 to 3.89 Å and 8 Pt (4 at 3.39 and 4 at 3.80 Å)", "Pt": "4 Sb (2 at 2.66 and 2 at 2.70 Å), 3 Pt (1 at 2.87 and 2 at 3.26 Å) and 4 Sr (2 at 3.39 and 2 at 3.80 Å)", "Sb": "4 Pt (2 at 2.66 and 2 at 2.70 Å), 1 Sb at 3.06 Å and 5 Sr at 3.37 to 3.89 Å [1 more Sb at 3.48 Å]"}, "lowest_mixture_of_other_formulas": [{"formula": "SrPt4Sb6", "space_group": "C2/c", "share_of_atoms": 0.508, "formation_energy_eV_per_atom": -0.691, "structure_is_by_analogy": true}, {"formula": "SrPtSb", "space_group": "I4_1md", "share_of_atoms": 0.369, "formation_energy_eV_per_atom": -1.09, "structure_is_from": "Alexandria"}, {"formula": "SrPt3", "space_group": "R-3m", "share_of_atoms": 0.123, "formation_energy_eV_per_atom": -0.782, "structure_is_from": "OQMD"}], "energy_above_that_mixture_meV_per_atom": 54}, "measured": ["Measured on SrPt2Sb2 (possible derivative of CaBe2Ge2 type, structure unresolved): Sommerfeld coefficient 1.84 mJ/(K²·mol of atoms) (polycrystal, specific heat).", "Measured on SrPt2Sb2 (phase not stated): band gap 0 eV (a metal, no gap)."], "notes_on_the_results": {"notes": ["Another structure of this formula, one built by analogy with a form of SrPd₂Sb₂, in space group P4/nmm, lies 52 meV per atom below the crystal. That structure has a formation energy of −0.847 eV per atom and 23.4 Å³ per atom, and is listed with 10 atoms in its primitive cell. On its own mesh of k-points, that structure's gap is zero in r²SCAN.", "No lower state came from starting with parallel spins."]}, "run_times": {"relaxation_and_ground_state": ["The learned potential PET-MAD, first guess at the structure, which DFT may not use (5 atoms): 16 s on 4 vCPUs (AMD EPYC).", "Our DFT code, r²SCAN single point, 5 runs (5 atoms): from 9 s (288 k-points, light settings) to 25 s (288 k-points, spin-polarised, light settings) on 4 vCPUs (Intel Xeon), summing to 83 s.", "Our DFT code, r²SCAN relaxation (5 atoms, 360 k-points, 6 steps): 13 s on 16 vCPUs (Intel Xeon).", "Our DFT code, r²SCAN single point with band energies (5 atoms, 360 k-points, bands at 491 k-points): 11 s on 16 vCPUs (AMD EPYC).", "Our DFT code, r²SCAN single point with density of states (5 atoms, 180 k-points, 1,440-point k-mesh for the density of states): 12 s on 16 vCPUs (Intel Xeon).", "Our DFT code, r²SCAN+SOC single point with density of states (5 atoms, 180 k-points, 1,440-point k-mesh for the density of states): 34 s on 16 vCPUs (Intel Xeon).", "Together these used 25 vCPU-minutes."]}}